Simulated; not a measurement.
{"formula": "Ti6Zn2CN", "space_group": "Fm-3m", "property": "Bader charges", "method": {"name": "r²SCAN, with Bader's analysis of the density", "program": "our DFT code", "known_error": "In our tests on over 100 crystals, our DFT code's and VASP's mean charges of an element differed by 0.01 e in the median, and by about 0.3 e at most, in perchlorates, where our DFT code's match a calculation with all the electrons."}, "notes": ["A Bader charge is not an oxidation state: in a salt it's usually smaller, and in an alloy it also counts how the atoms share the space.", "Our own script averages the atoms' charges, and gives any maximum of the density on a bond between two like atoms of a non-metal or metalloid to those atoms.", "Electrons between the atoms, as in an electride, count as an atom's unless the density has a maximum there."], "caution": "The crystal's structure or ground state is in some doubt; see the notes after the results.", "values": {"mean_charges_e": {"Ti": 1.27, "Zn": -1.57, "C": -2.4, "N": -2.1}, "mean_basin_volumes_Å3": {"Ti": 11.3, "Zn": 23.2, "C": 13.6, "N": 11.8}}, "structure": {"cell": {"a": 8.234}, "sites": [["Ti", "24e", 0.2506, 0, 0], ["Zn", "8c", 0.25, 0.25, 0.25], ["C", "4a", 0, 0, 0], ["N", "4b", 0.5, 0.5, 0.5]], "relaxed_in": "r²SCAN", "starting_structure": "a calculated one from the Alexandria database"}, "ground_state": {"method": "r²SCAN", "program": "our DFT code", "energy_above_hull_meV_per_atom": 11, "magnetic_order": "ferromagnetic", "kind_of_order_is_decided_in_this_method": false}, "notes_on_the_results": {"notes": ["The remaining notes are on the crystal's structure and ground state.", "The magnetic order is undecided, since the lowest states are too close to rank with confidence. DFT often gives a metal weak moments that the real one lacks, so this one's may not be real."]}, "run_times": {"this_property": ["Our DFT code, r²SCAN single point with Bader charges (10 atoms, 9×9×9 k-mesh, spin-polarised): 34 s on 4 vCPUs (AMD EPYC)."]}}